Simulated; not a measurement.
{"formula": "Ag7NbS6", "space_group": "Pc", "property": "surface energy and band edges", "of": {"face": "(0 1 0)", "termination": "S, with Ag at 0.47 Å beneath it as cut"}, "method": {"name": "r²SCAN on a slab", "program": "dft"}, "notes": ["The cut isn't flat, but goes round some atoms.", "The cut breaks 9.8 Ag–S (2.43 to 2.75 Å) bonds per nm², besides 2.5 Ag–Ag (2.99 Å) and 2.5 Ag–Nb (3.09 Å) contacts, for the two new faces together.", "The slab is bare and stoichiometric. A learned potential (PET-OMat) chose its cut and starting positions, from which r²SCAN relaxed it, with its middle held.", "The remaining notes are on the crystal's structure and ground state.", "r²SCAN puts Cu's and Ag's filled d levels too high, so such a compound's gap is typically 0.6 to 1.1 eV too narrow, and can close."], "caution": "Some of these results are doubtful; see the notes after them.", "values": {"surface_energy_J_per_m2": null, "ionisation_energy_eV": null, "electron_affinity_eV": null}, "structure": {"cell": {"a": 7.598, "b": 7.315, "c": 13.208, "beta": 125.82}, "sites": [["Ag", "2a", 0, 0.0079, 0], ["Ag", "2a", 0.1468, 0.417, 0.7854], ["Ag", "2a", 0.3162, 0.4511, 0.6336], ["Ag", "2a", 0.4024, 0.16, 0.2181], ["Ag", "2a", 0.416, 0.0613, 0.9904], ["Ag", "2a", 0.6742, 0.1464, 0.7293], ["Ag", "2a", 0.7911, 0.3722, 0.9389], ["Nb", "2a", 0.6815, 0.2569, 0.5015], ["S", "2a", 0.1736, 0.2915, -0.0099], ["S", "2a", 0.3077, 0.2479, 0.3751], ["S", "2a", 0.4223, 0.2085, 0.782], ["S", "2a", 0.808, 0.2722, 0.3776], ["S", "2a", 0.765, 0.4846, 0.118], ["S", "2a", 0.8312, 0.0017, 0.6318]], "relaxed_in": "r²SCAN", "starting_structure": "a calculated one from the Materials Project", "slab": {"atoms": 56, "thickness_A": 14.6, "surface_cell": {"a": 7.6, "b": 10.71, "gamma": 90.7}}}, "ground_state": {"method": "r²SCAN", "program": "dft", "energy_above_hull_meV_per_atom": 29, "magnetic_order": "none"}, "notes_on_the_results": {"notes": ["More than 3.5 Å below the face, neighbouring atoms move 1.1 Å against each other as the slab relaxes, so it may no longer be a piece of this crystal. So its figures are unreliable, and none is given as a value.", "The remaining notes are on the crystal's structure and ground state.", "The crystal's relaxation moved far from the starting structure."], "on_the_method": {"known_error": "None applies, since it gives no value."}}, "run_times": {"this_property": ["The learned potential PET-OMat, first guess at the structure, which DFT may not use (28 atoms): 11 s on 4 vCPUs (AMD EPYC).", "The learned potential PET-OMat, screening and relaxations of candidate slabs, 5 runs (at most 128 atoms): from 3.4 min (1 face) to 19 min (14 faces) on 16 vCPUs, summing to 38 min.", "r²SCAN relaxation in a fixed cell (56 atoms, 6 k-points, cell with vacuum, 6 steps): 61 s on 16 vCPUs (AMD EPYC).", "r²SCAN single point, 15 runs: from 20 s (56 atoms, 6 k-points, cell with vacuum) to 7.1 min (84 atoms, 48 k-points, cell with vacuum) on 16 vCPUs (AMD EPYC), summing to 35 min.", "r²SCAN single point, 5 runs (28 atoms): from 32 s to 44 s (both of those: 24 k-points) on 4 vCPUs (AMD EPYC), summing to 3.3 min.", "r²SCAN single point with band energies, 2 runs (28 atoms, bands at 1 k-point): 27 s (18 k-points) and 31 s (24 k-points) on 4 vCPUs (AMD EPYC).", "HSE06 single point with band energies (28 atoms, 24 k-points, bands at 1 k-point): 66 s on 32 vCPUs (AMD EPYC).", "Together these used 21 vCPU-hours.", "These runs were for 7 cuts of its faces together."]}}